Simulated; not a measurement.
{"formula": "C7H13EuN2O12", "space_group": "P-1", "property": "effective masses", "method": {"name": "r²SCAN+rVV10 without spin–orbit coupling or phonons, as the bare bands' conductivity masses, averaged over each edge's carriers at 300 K", "program": "The DFT code and BoltzTraP2 26.3.1"}, "notes": ["A carrier's mass is the harmonic mean over directions.", "The distance to the next band is the least at one k-point, among the states within 0.1 eV of the edge.", "A density-of-states mass is that of one band with both spins which would hold as many carriers.", "Spin–orbit coupling on its heavy atoms can change the masses markedly.", "The moments are held in their order, which a real crystal may have lost at 300 K. Another order, even of nearly the same energy, can halve or double a heavy mass.", "Values are capped at 50 mₑ. A heavier mass is only rough, and the interpolation's noise can make it far too light.", "Coordinates of k are in the reciprocal axes of the conventional cell.", "The remaining notes are on the crystal's structure and ground state.", "r²SCAN puts Eu's filled 4f levels too high, which narrows the gap of a compound of divalent Eu or closes it, and its volume can be 5% too small. It also binds trivalent Eu too weakly, by about 0.6 eV for each Eu atom beyond its usual error, in our test against measurement.", "Beside the open 4f shell of trivalent Ce, Eu or Yb, the gap in r²SCAN+rVV10 usually opens at the 4f levels, and was 4 to 8 times too narrow in our tests on five oxides.", "r²SCAN+rVV10 can choose the wrong magnetic order, or give one to a crystal that really has none."], "caution": "Some of these results are doubtful; see the notes after them.", "structure": {"cell": {"a": 9.314, "b": 10.958, "c": 13.433, "alpha": 89.04, "beta": 87.91, "gamma": 67.26}, "sites": [["N", "2i", 0.0965, 0.3509, 0.3708], ["N", "2i", 0.0987, 0.3431, 0.873], ["N", "2i", 0.2202, 0.5711, 0.1138], ["N", "2i", 0.222, 0.5655, 0.6302], ["H", "2i", 0.0712, 0.0235, 0.1183], ["H", "2i", 0.0756, 0.0162, 0.6166], ["H", "2i", 0.107, 0.1523, 0.1159], ["H", "2i", 0.1127, 0.1439, 0.6179], ["H", "2i", 0.177, 0.744, 0.3805], ["H", "2i", 0.1865, 0.7641, 0.6302], ["H", "2i", 0.1884, 0.7316, 0.8762], ["H", "2i", 0.188, 0.7684, 0.112], ["H", "2i", 0.2109, 0.8734, 0.383], ["H", "2i", 0.2233, 0.8601, 0.874], ["H", "2i", 0.3095, 0.9789, 0.1895], ["H", "2i", 0.3116, 0.9657, 0.6874], ["H", "2i", 0.3198, 0.9721, 0.0399], ["H", "2i", 0.3265, 0.9678, 0.5354], ["H", "2i", 0.3763, 0.7037, 0.2874], ["H", "2i", 0.3881, 0.6959, 0.4729], ["H", "2i", 0.3935, 0.5844, 0.7008], ["H", "2i", 0.3978, 0.6757, 0.7878], ["H", "2i", 0.4023, 0.6887, 0.9714], ["H", "2i", 0.4033, 0.9601, 0.2849], ["H", "2i", 0.4062, 0.9492, 0.7821], ["H", "2i", 0.4197, 0.5712, 0.5404], ["H", "2i", 0.4238, 0.5775, 0.0501], ["H", "2i", 0.4413, 0.5657, 0.232], ["H", "2i", 0.4498, 0.9323, 0.9566], ["H", "2i", 0.4646, 0.9241, 0.4569], ["Eu", "2i", 0.3922, 0.2738, 0.3714], ["Eu", "2i", 0.396, 0.2646, 0.8721], ["C", "2i", 0.0079, 0.4792, 0.3716], ["C", "2i", 0.0113, 0.4717, 0.874], ["C", "2i", 0.0308, 0.2632, 0.3715], ["C", "2i", 0.0319, 0.2559, 0.8769], ["C", "2i", 0.0988, 0.5669, 0.3727], ["C", "2i", 0.1036, 0.5581, 0.8679], ["C", "2i", 0.1304, 0.6938, 0.6295], ["C", "2i", 0.1299, 0.6996, 0.1159], ["C", "2i", 0.1411, 0.1209, 0.3726], ["C", "2i", 0.1425, 0.1131, 0.8725], ["C", "2i", 0.1517, 0.4839, 0.1198], ["C", "2i", 0.1548, 0.4772, 0.6284], ["C", "2i", 0.2583, 0.3382, 0.1206], ["C", "2i", 0.26, 0.3316, 0.6232], ["O", "2i", 0.0274, 0.6894, 0.367], ["O", "2i", 0.0328, 0.6811, 0.8672], ["O", "2i", 0.0862, 0.0336, 0.3732], ["O", "2i", 0.0891, 0.025, 0.8712], ["O", "2i", 0.1552, 0.0562, 0.113], ["O", "2i", 0.1602, 0.048, 0.6119], ["O", "2i", 0.2443, 0.5079, 0.3793], ["O", "2i", 0.2497, 0.4985, 0.8633], ["O", "2i", 0.2615, 0.7761, 0.3869], ["O", "2i", 0.274, 0.7631, 0.8787], ["O", "2i", 0.2843, 0.1013, 0.3725], ["O", "2i", 0.285, 0.2822, 0.5379], ["O", "2i", 0.286, 0.0937, 0.8693], ["O", "2i", 0.2867, 0.2785, 0.0394], ["O", "2i", 0.31, 0.2891, 0.203], ["O", "2i", 0.3125, 0.2725, 0.702], ["O", "2i", 0.4064, 0.9057, 0.7197], ["O", "2i", 0.4077, 0.9221, 0.2196], ["O", "2i", 0.4227, 0.9055, 0.0209], ["O", "2i", 0.4302, 0.9007, 0.5202], ["O", "2i", 0.4386, 0.6552, 0.229], ["O", "2i", 0.4615, 0.6369, 0.5213], ["O", "2i", 0.4625, 0.6186, 0.7329], ["O", "2i", 0.4747, 0.633, 0.021]], "relaxed_in": "r²SCAN+rVV10", "starting_structure": "a measured one from the Crystallography Open Database"}, "values": {"electron_mass_mₑ": "over 50", "electron_masses_by_direction_mₑ": {"at 5° from a": "over 50", "at 3° from the normal to the ac plane": "over 50", "at 4° from c": "over 50"}, "electron_density_of_states_mass_mₑ": 14, "effective_density_of_conduction_states_at_300_K_per_cm3": 1.3e+21, "conduction_bottom_at": "zone-boundary point k = (0.5, 0.5, 0.5)", "distance_to_the_next_conduction_band_of_its_spin_eV": 0.01, "distance_to_the_conduction_bottom_of_the_other_spin_eV": 2.39, "hole_mass_mₑ": 42, "hole_masses_by_direction_mₑ": {"at 2° from a": 22, "normal to the ab plane": "over 50", "at 2° from the normal to the ac plane": "over 50"}, "hole_density_of_states_mass_mₑ": 5.9, "effective_density_of_valence_states_at_300_K_per_cm3": 3.6e+20, "valence_top_at": "zone-boundary point k = (0, 0.5, 0.5)", "distance_to_the_next_valence_band_of_its_spin_eV": 0.04, "distance_to_the_valence_top_of_the_other_spin_eV": 0.09}, "ground_state": {"method": "r²SCAN+rVV10", "program": "dft", "energy_above_hull_meV_per_atom": 113, "magnetic_order": "ferromagnetic", "kind_of_order_is_decided_in_this_method": false}, "notes_on_the_results": {"notes": ["The conduction band comes within 0.02 eV of its bottom at the zone-boundary point k = (0, 0.5, 0.5) too.", "Electrons, whose edge lies at the zone-boundary point k = (0.5, 0.5, 0.5): 3400 mₑ at 5° from a, 4400 at 3° from the normal to the ac plane and 19000 at 4° from c, with a harmonic mean of 5200. Their band comes within 0.02 eV of that edge at the zone-boundary point k = (0, 0.5, 0.5), where the gap counts as direct. Their density-of-states mass, that of one band with both spins which would hold as many carriers as all their valleys do, is 13.8 mₑ. At the edge's own wavevector, the next band of its spin lies 0.01 eV higher. Among the states within 0.1 eV of the edge, that vertical distance is no smaller. The other spin's edge lies about 2.39 eV higher.", "Holes, whose edge lies at the zone-boundary point k = (0, 0.5, 0.5): 22.2 mₑ at 2° from a, 62 normal to the ab plane and 96 at 2° from the normal to the ac plane, with a harmonic mean of 42.0. Their density-of-states mass, that of one band with both spins which would hold as many carriers as all their valleys do, is 5.85 mₑ. At the edge's own wavevector, the next band of its spin lies 0.11 eV lower. Among the states within 0.1 eV of the edge, that vertical distance falls to about 0.04 eV. The other spin's edge lies about 0.09 eV lower.", "The gap of these bands, 0.38 eV, is well under HSE06's, 2.96, so their edges may be other states than the real ones, or have other shapes.", "The remaining notes are on the crystal's structure and ground state.", "The crystal's relaxation began in space group P2_1/m with 70 atoms in the primitive cell, and didn't keep that symmetry.", "Its Eu has a moment of about 6 μB, which marks it as trivalent, or nearly so. The real trivalent ion has no moment in its ground state, since its orbital moment, which is left out here, cancels its spin. r²SCAN+rVV10 also puts its one empty majority-spin 4f level at or just above the Fermi level, which closes any real gap or makes it far too narrow.", "The magnetic order is undecided, since the lowest states are too close to rank with confidence."], "on_the_method": {"known_error": "We have no test on magnets or on bands as narrow as its electrons' and holes', whose masses depend strongly on the functional, and whose real carriers often hop as small polarons."}}, "run_times": {"this_property": ["r²SCAN+rVV10 single point with band energies, 7 runs (140 atoms, 40 k-points, spin-polarised): from 2.4 min (bands at 1 k-point) to 9.5 min (bands at 160 k-points) on 16 vCPUs (AMD EPYC), summing to 47 min.", "BoltzTraP2, band interpolation and Boltzmann transport (140 atoms, 24 bands, 64 irreducible k-points): 6 s on 4 vCPUs (AMD EPYC).", "Together these used 12 vCPU-hours."]}}